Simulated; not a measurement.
{"property": "capture of carriers at a defect's level", "host": "wurtzite AlN", "formula": "AlN", "space_group": "P6_3mc", "defect": "Au on a site of Al", "symbol": "Au_Al", "level": "(-1/-2)", "series": ["Capture at the levels of Au_Al in wurtzite AlN", "Capture at the (-1/-2) level of Au_Al in wurtzite AlN, alone and with a neighbouring defect", "Capture at the (-1/-2) level of defects on a site of Al in wurtzite AlN", "Capture at the (-1/-2) level of Au on a cation's site, in several hosts"], "method": "Every value is calculated by DFT, and not measured, in our plane-wave PAW DFT code. Each is under its method's name: the screened hybrid HSE06; DD-r²SCAN, which is r²SCAN with a share of 1/ε∞ = 0.236 of unscreened exact exchange; the middle-range hybrid HISS; or plain r²SCAN, whose gap is too narrow. The cell has 160 sites, on r²SCAN's lattice, with one mean-value k-point and smooth cutoffs centred on 480 eV (HSE06 and HISS) and 510 eV (DD-r²SCAN and r²SCAN). Each charge's start came from a search of many sites, shapes and spins in r²SCAN and HSE06. HSE06 relaxed those starts. To find two states that a downhill path joins, one charge's structure is then given the other charge and relaxed. Each method relaxed both states at those spins, and followed each along the line through the minima, with closed shells kept unpolarised. Lower electronic states were searched for at both minima's structures, and not at the other points. The points take a looser SCF tolerance than the default, which moved a test's energy by under 0.2 meV. Where the carrier leaves its orbital on the defect, the difference of the two curves is extended as a straight line. Levels have Kumagai and Oba's correction (Phys. Rev. B 89, 195205), and count from that method's own band edges. The ions beyond the cell are added, as a second vibration that a point charge displaces, to the relaxation energies, Huang–Rhys factors, light, barriers and cross-sections. Cross-sections follow Alkauskas, Yan and Van de Walle (Phys. Rev. B 90, 075202), on each method's anharmonic curves. All take HSE06's electron–phonon coupling with the bands within 26 meV of the edge, uncorrected for the cell's charge, and a point charge's Sommerfeld factor at HSE06's harmonic mean mass. That analysis is by our own code. There is no spin–orbit coupling, dispersion term, vibrational entropy or narrowing of the gap by vibrations.", "lab_check": {"result": "This kind missed most of the marks that were set before it was compared with measurements. Only its levels passed. The figures are HSE06's, mostly for Si, Ge and GaN, and no gate oxide or silicon nitride was checked.", "levels": "Passed in HSE06 and DD-r²SCAN, and missed in the other two. 55 of 57 were found, and missed by 0.13 eV on average (10% of the gap), and by up to 0.67. DD-r²SCAN's missed by 0.13, HISS's by 0.18 and r²SCAN's by 0.28. Differences within a host missed by 0.14 eV, which is 90% of their mean size, though those over 0.2 eV had the right sign in 93% of pairs. The only three in oxides (Ga₂O₃ and ZnO) were all about 0.4 eV too shallow (34 to 71% of their depth). HSE06's gaps of GaN and AlN are 8% too narrow, and the other hybrids' 5 to 16% too wide. Oxides' gaps may be further off.", "relaxation_energies": "Missed. 20 were too large by 0.17 eV on average (53% of the measured mean), as an offset and not a factor, and the other hybrids' were larger still. In GaN about 0.07 eV of that comes from how the measured ones are defined. Changes within a host were good to 28%, and those over 0.1 eV had the right sign in 96% of pairs. Ten phonon energies were 37% too low, largely as they leave out the ions beyond the cell.", "light": "Missed. All 16 energies were too low, by 0.45 eV on average (17%; DD-r²SCAN's missed by 12% and HISS's by 11%) and by up to 1.3 in ZnO, though changes over 0.2 eV within a host all had the right sign. Ten widths in GaN were within 11% on average, but their order was unreliable.", "cross_sections": "Missed badly. 30 of 44 got a value. The 16 that release under three times their relaxation energy were off by a median factor of 10, and by up to 10⁵. The other 14 were off by a median factor of about 6,000, and by up to 10¹⁰ or more, nearly all too low, as were all 7 at attractive centres.", "barriers": "Missed. The cross-sections' own had a value for only 11, which missed by 0.02 eV on average, or as much as their size. Of the 16 classical barriers on the curves, 8 were under 0.1 eV, and the rest were 0.12 to 2.3 eV. So a high barrier or a small cross-section here doesn't show that the real capture is slow."}, "known_error": "A random sample, of 69 levels of 25 defects, was repeated in HSE06 in a cell about twice as large, at one k-point. In gaps over 2 eV the levels moved by 0.3% of the gap on average, the relaxation energies by 1.5% of their mean and the barriers by 5% of theirs. In narrower gaps those were 1.3%, 7% and 27%, the last mostly in a few cases. Cross-sections typically moved under twofold, but at worst by over 10⁵ (in Ge). By the later, fuller set of those repeats, about one in nine distances between the minima, and one in seven Huang–Rhys factors, moved by 10% or more. Searching 26 crossings in all coordinates changed their barriers by about 20% of their mean, and lowered 5 by over 0.1 eV. In a small cell, VASP's HSE06 repeated 172 sums of the two relaxation energies to 0.3% of their mean in the wider gaps, and to 0.5% in the narrower. In one more it ended in another electronic state, and was 55% higher. A barrier that rests on an extended curve is rough. Searching 47 defects again, with three times the random moves, found a state that was over 0.1 eV lower at 5 of their 154 stable charges (3%), all in oxides.", "definitions": "Q is the mass-weighted distance along the straight line from the higher charge's minimum (x = 0) to the lower's (x = 1). A charge's relaxation energy is its energy at the other's structure above its own minimum. Its phonon energy is from the cell's curvature along Q about that minimum, and its Huang–Rhys factor counts the phonons in its relaxation. A barrier on the curves is the least classical energy at which the two states meet, with the carrier at its band's edge. Tunnelling or a crossing off the line can make a real activation energy far lower, and a repulsive centre's field adds to it. Marcus's is (released − λ)²/4λ, for the mean relaxation energy λ, where the two are within twofold. A capture is inverted if it releases more than the final charge's relaxation energy. Light's energies are vertical ones, between the level and that band's edge. They're given where they lie in the gap and both charges keep the carrier on the defect, and don't show that it glows. A width is at half height, for a Gaussian. It takes one vibration along the line for all those in the cell, and so is narrower than they would give wherever soft and stiff ones both take part. A cross-section is for direct capture by many phonons alone, into one final structure, and is the coefficient over √(3kT/m), with the density-of-states mass. It leaves out capture through excited or hydrogen-like states, other vibrations, Auger capture and light, so a real one can be far larger. The carrier is taken to be in its band, though many oxides trap holes by themselves. A host's atom between the sites, with an empty site beside it, has sometimes just swung aside by about 1 Å, with its bonds whole. A small v is a vacancy.", "notes_with_values_in_HSE06_unless_they_name_another_method": ["Some of these results are doubtful; see the notes after them."], "band_gap_eV": {"HSE06": 5.59, "DD-r²SCAN": 6.65, "HISS": 6.62, "r²SCAN": 4.91}, "level_above_valence_band_eV": {"HSE06": 2.74, "DD-r²SCAN": 3.25, "HISS": 3.2, "r²SCAN": 2.31}, "distance_between_the_minima_u½Å": {"HSE06": 3.08, "DD-r²SCAN": 3.08, "HISS": 2.88, "r²SCAN": 3.3}, "longest_move_of_an_atom_Å": {"HSE06": 0.25, "DD-r²SCAN": 0.25, "HISS": 0.24, "r²SCAN": 0.25}, "part_of_each_relaxation_energy_from_ions_beyond_the_cell_eV": 0.2, "states": [{"charge": -1, "net_spin_μB": 1, "structure_in_HSE06": "One Au lies on a 4-fold site of Al, with 4 N at 2.15 to 2.21 Å.", "relaxation_energy_eV": {"HSE06": 0.65, "DD-r²SCAN": 0.69, "HISS": 0.73, "r²SCAN": 0.6}, "phonon_energy_meV": {"HSE06": 23, "DD-r²SCAN": 23, "HISS": 25, "r²SCAN": 21}, "Huang_Rhys_factor": {"HSE06": 21.0, "DD-r²SCAN": 23.0, "HISS": 23.0, "r²SCAN": 21.0}}, {"charge": -2, "net_spin_μB": 0, "structure_in_HSE06": "One Au lies on a 4-fold site of Al, with 4 N at 2.22 to 2.27 Å.", "relaxation_energy_eV": {"HSE06": 0.72, "DD-r²SCAN": 0.75, "HISS": 0.78, "r²SCAN": 0.69}, "phonon_energy_meV": {"HSE06": 21, "DD-r²SCAN": 22, "HISS": 24, "r²SCAN": 19}, "Huang_Rhys_factor": {"HSE06": 26.0, "DD-r²SCAN": 27.0, "HISS": 26.0, "r²SCAN": 27.0}}], "electron_capture": {"reaction": "Au_Al(-1) + e⁻ → Au_Al(-2)", "centre": "repulsive", "energy_released_eV": {"HSE06": 2.85, "DD-r²SCAN": 3.4, "HISS": 3.42, "r²SCAN": 2.6}, "barrier_on_the_curves_eV": {"DD-r²SCAN": "over 2.5", "HISS": "over 2.5"}, "Marcus's_barrier_eV": {"HSE06": 1.72, "DD-r²SCAN": 2.49, "HISS": 2.36, "r²SCAN": 1.47}, "emitted_light_eV": {"HSE06": 2.13, "DD-r²SCAN": 2.65, "HISS": 2.64, "r²SCAN": 1.91}, "its_width_at_0_K_eV": {"HSE06": 0.43, "DD-r²SCAN": 0.44, "HISS": 0.45, "r²SCAN": 0.42}, "absorbed_light_that_frees_the_carrier_eV": {"HSE06": 3.5, "DD-r²SCAN": 4.09, "HISS": 4.15, "r²SCAN": 3.2}, "doubts_on_the_cross_section": "In HSE06 the capture releases over three times its relaxation energy, where one vibration gives far too little, and other routes usually take over.", "direct_multiphonon_cross_section_at_300_K_cm²": {"HSE06": "under 1e-24", "DD-r²SCAN": "under 1e-24", "HISS": "under 1e-24", "r²SCAN": "under 1e-24"}, "in_HSE06": {"coupling_eV_per_u½Å": 0.022, "coupling_taken_at": "Au_Al(-1)", "Sommerfeld_factor_at_300_K": 0.0077}}, "hole_capture": {"reaction": "Au_Al(-2) + h⁺ → Au_Al(-1)", "centre": "attractive", "energy_released_eV": {"HSE06": 2.74, "DD-r²SCAN": 3.25, "HISS": 3.2, "r²SCAN": 2.31}, "barrier_rests_on_an_extended_curve_in": "HSE06, DD-r²SCAN, HISS and r²SCAN", "Marcus's_barrier_eV": {"HSE06": 1.54, "DD-r²SCAN": 2.23, "HISS": 1.98, "r²SCAN": 1.06}, "emitted_light_eV": {"HSE06": 2.09, "DD-r²SCAN": 2.56, "HISS": 2.47, "r²SCAN": 1.7}, "absorbed_light_that_frees_the_carrier_eV": {"HSE06": 3.46, "DD-r²SCAN": 4.0, "HISS": 3.97, "r²SCAN": 3.0}, "doubts_on_the_cross_section": "In HSE06 the capture releases over three times its relaxation energy, where one vibration gives far too little, and other routes usually take over. An attractive centre often captures much faster through its hydrogen-like states.", "direct_multiphonon_cross_section_at_300_K_cm²": {"HSE06": 3.4e-22, "DD-r²SCAN": "under 1e-24", "HISS": "under 1e-24", "r²SCAN": 2.4e-19}, "in_HSE06": {"coupling_eV_per_u½Å": 0.037, "coupling_taken_at": "Au_Al(-1)", "Sommerfeld_factor_at_300_K": 32.0, "coefficient_at_300_K_cm³_per_s": 3.2e-15, "cross_section_cm²": {"150 K": 4.6e-23, "450 K": 3.3e-21}, "its_activation_energy_near_300_K_eV": 0.12}}, "agreement_between_methods": {"the_level_lies": {"in the gap's lower half": "HSE06, DD-r²SCAN, HISS and r²SCAN"}, "the_lower_barrier_on_the_curves_is": {"the hole's": "HSE06, DD-r²SCAN, HISS and r²SCAN"}, "the_electron's_capture_is": {"inverted": "HSE06, DD-r²SCAN, HISS and r²SCAN"}, "the_hole's_capture_is": {"inverted": "HSE06, DD-r²SCAN, HISS and r²SCAN"}, "range_of_λ_among_the_hybrids_as_percent_of_its_mean": 10}, "atoms_in_HSE06": {"orbital_that_takes_the_carrier": "By Löwdin's projections at x = 0.5 and one k-point, which can make like atoms differ, it has 36% on Au1 (mostly d), 27% on N1 (mostly p), 7% on N2 (mostly p), 6% on N3 (mostly p) and 5% on N4 (mostly p), and 2% on the half of the atoms that is furthest from the defect.", "columns": "atom | place at x = 0, in Å from the defect's middle | move to x = 1, in Å | moments at x = 0 and 1, in μB | Bader charges likewise", "nearest_atoms": ["Au1 | 0.00 0.00 0.00 | 0.00 0.00 0.19 | 0.40 0.00 | 0.37 0.07", "N1 | 0.00 -0.02 2.15 | 0.00 0.00 0.25 | 0.25 0.00 | -2.03 -2.26", "N2 | -0.01 2.09 -0.67 | 0.00 -0.02 -0.05 | 0.06 0.00 | -2.20 -2.26", "N3 | 1.80 -1.07 -0.67 | -0.01 0.01 -0.05 | 0.05 0.00 | -2.21 -2.27", "N4 | -1.81 -1.07 -0.67 | 0.01 0.01 -0.04 | 0.05 0.00 | -2.22 -2.27", "Al1 | -1.58 -0.93 2.51 | 0.01 0.00 0.02 | 0.01 0.00 | 2.48 2.49", "Al2 | 0.00 -0.02 4.96 | 0.00 0.00 -0.11 | 0.01 0.00 | 2.48 2.49", "N5 | 0.00 -0.02 6.88 | 0.00 0.00 -0.04 | 0.00 0.00 | -2.48 -2.48"]}, "curves_in_HSE06": {"columns": "x | Q in u½Å | the cell's energy in eV above its own minimum, of Au_Al(-1) | of Au_Al(-2). Brackets mark a point that the curve leaves out, as one charge's electrons are changing their state there or before it, and a dash one that wasn't obtained.", "points": ["-2.04 | -6.29 | 2.605 | 5.128", "-1.51 | -4.65 | 1.405 | 3.445", "-1.00 | -3.08 | 0.606 | 2.154", "-0.49 | -1.52 | 0.145 | 1.183", "0.00 | 0.00 | 0.000 | 0.523", "0.25 | 0.77 | 0.036 | 0.293", "0.50 | 1.54 | 0.143 | 0.129", "0.75 | 2.31 | 0.317 | 0.032", "1.00 | 3.08 | (0.447) | 0.000", "1.52 | 4.69 | (0.910) | 0.142", "2.07 | 6.37 | (1.711) | 0.621", "2.57 | 7.92 | (2.819) | 1.461", "3.00 | 9.26 | (4.267) | 2.702"]}, "host_crystal": {"primitive_cell_Å": ["3.1071 0.0000 0.0000", "-1.5536 2.6908 0.0000", "0.0000 0.0000 4.9789"], "supercell_matrix": [[-4, 0, 0], [1, -2, 2], [2, 5, 0]], "nearest_image_Å": 12.4, "means_over_directions_in_r²SCAN": {"optical_permittivity": 4.24, "static_permittivity": 8.23, "mean_longitudinal_optical_phonon_meV": 113}, "masses_of_one_band_and_valley_in_HSE06": {"electron": {"density_of_states": 0.3, "harmonic_mean": 0.3}, "hole": {"density_of_states": 1.6, "harmonic_mean": 0.64}}}, "notes_on_the_results": {"notes_with_values_in_HSE06_unless_they_name_another_method": ["In HSE06, DD-r²SCAN, HISS and r²SCAN the carrier changes its orbital on the defect between the minima. The curves keep to one orbital, so barriers beyond that change are less sure."]}, "run_times": ["HSE06 relaxation and search for lower electronic states in our DFT code, 3 runs (160 atoms): 16 to 36 s each on one H100.", "HSE06 in our DFT code: both charges' relaxations, the points of both curves, and the searches for lower electronic states (160 atoms): 145 s on one H100.", "HSE06 relaxation of the perfect supercell, and band edges in the primitive cell, in our DFT code (160 atoms): 16 s on one H200.", "HSE06 electron–phonon couplings with the band edges in our DFT code (160 atoms): 88 s on one H100.", "DD-r²SCAN in our DFT code: both charges' relaxations, the points of both curves, and the searches for lower electronic states (160 atoms): 191 s on one H100.", "DD-r²SCAN relaxation of the perfect supercell, and band edges in the primitive cell, in our DFT code (160 atoms): 17 s on one H200.", "HISS in our DFT code: both charges' relaxations, the points of both curves, and the searches for lower electronic states (160 atoms): 175 s on one H100.", "HISS relaxation of the perfect supercell, and band edges in the primitive cell, in our DFT code (160 atoms): 34 s on one H200.", "r²SCAN in our DFT code: both charges' relaxations, the points of both curves, and the searches for lower electronic states (160 atoms): 767 s on 32 vCPUs (AMD EPYC 9755).", "r²SCAN relaxation of the perfect supercell, and band edges in the primitive cell, in our DFT code (160 atoms): 12 s on one H200."]}